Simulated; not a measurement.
{"formula": "C14H12Cl2Cu2N6", "space_group": "C2/c", "property": "band gap", "method": {"name": "HSE06, without phonons or spin–orbit coupling, but for the values that name the coupling", "program": "dft", "known_error": "In our tests on 80 compounds of Cu or Ag, HSE06 missed the measured gap by 0.35 eV on average, and was usually too narrow."}, "notes": ["Coordinates of k are in the reciprocal axes of the conventional cell.", "The remaining notes are on the crystal's structure and ground state.", "r²SCAN binds monovalent Cu in halides too weakly against divalent Cu and the metal, by 0.3 to 0.5 eV for each Cu atom in our tests against measurement. So it makes the real CuCl, CuBr and CuI unstable, and halides with less Cu too stable."], "values": {"band_gap_eV": 2.43, "gap_type": "indirect", "valence_top_at": "Γ", "conduction_bottom_at": "zone-boundary point k = (0.5, 0.5, −0.5)", "least_direct_gap_eV": 2.64, "least_direct_gap_at": "zone-boundary point k = (0.5, 0.5, −0.5)", "band_gap_with_spin_orbit_eV": 2.4}, "structure": {"cell": {"a": 7.28, "b": 14.938, "c": 13.283, "beta": 98.99}, "sites": [["Cu", "8f", 0.0239, 0.0173, 0.3688], ["C", "8f", 0.0086, 0.384, 0.4599], ["C", "8f", 0.0199, 0.2469, 0.9579], ["C", "8f", 0.0287, 0.2012, 0.4577], ["C", "8f", 0.0336, 0.3401, 0.955], ["C", "8f", 0.066, 0.339, 0.3771], ["C", "8f", 0.0763, 0.2469, 0.374], ["C", "8f", 0.0895, 0.1877, 0.7892], ["N", "8f", 0.0203, 0.0995, 0.9325], ["N", "8f", 0.0238, 0.1113, 0.4762], ["N", "8f", 0.0477, 0.1807, 0.8916], ["H", "8f", 0.0025, 0.456, 0.0457], ["H", "8f", 0.0737, 0.3758, 0.8907], ["H", "8f", 0.1024, 0.3797, 0.3157], ["H", "8f", 0.1203, 0.2097, 0.3121], ["H", "8f", 0.1685, 0.2494, 0.7846], ["H", "8f", 0.175, 0.13, 0.7764], ["Cl", "8f", 0.2387, 0.0441, 0.2567]], "relaxed_in": "r²SCAN+rVV10", "starting_structure": "a measured one from the Crystallography Open Database"}, "ground_state": {"method": "r²SCAN+rVV10", "program": "dft", "energy_above_hull_meV_per_atom": 267, "band_gap_eV": 1.41, "magnetic_order": "none"}, "notes_on_the_results": {"notes": ["The gap with spin–orbit coupling is HSE06's, less the 0.03 eV that the coupling takes from the gap in r²SCAN on this structure.", "The remaining notes are on the crystal's structure and ground state.", "Its volume ends 6% smaller than in the measured structure from which it began. The calculation leaves out thermal and zero-point expansion."]}, "run_times": {"this_property": ["HSE06 single point with band energies (72 atoms, 12 k-points, bands at 5 k-points): 43 s on 32 vCPUs (AMD EPYC).", "r²SCAN single point, 2 runs (72 atoms): 8 s (16 k-points) and 21 s (60 k-points) on 16 vCPUs (AMD EPYC).", "r²SCAN single point with band energies, 2 runs (72 atoms, 16 k-points): 20 s (bands at 43 k-points) and 34 s (bands at 47 k-points) on 16 vCPUs (AMD EPYC).", "r²SCAN+SOC single point with band energies (72 atoms, 16 k-points, with a search for the band edges over many further k-points): 41 s on 16 vCPUs (AMD EPYC).", "Together these used 56 vCPU-minutes.", "Of these, the runs added for a study of the band edges with spin–orbit coupling (methods run: r²SCAN, r²SCAN+SOC) used 33 vCPU-minutes.", "A calculation may also rest on runs that weren't added for it."]}}